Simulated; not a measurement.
{"formula": "CoNb4Se8", "space_group": "P6_3/mmc", "property": "band gap", "method": {"name": "HSE06, without phonons or spin–orbit coupling", "program": "dft", "known_error": "In our tests HSE06 left no gap in two magnets that are measured to have one of about 1 eV or more."}, "notes": ["The calculation keeps the crystal's symmetry, so it could miss a gap that needs orbitals or charges to order, or atoms to pair.", "The remaining notes are on the crystal's structure and ground state.", "Without a U, r²SCAN can turn an insulating sulfide or selenide with moments into a metal, as r²SCAN did GaV₄S₈ in our tests, though most such metals had no gap in HSE06 either.", "r²SCAN can give a metal moments that are too large, or that the real one lacks, and can choose the wrong order."], "values": {"band_gap_eV": 0.0}, "structure": {"cell": {"a": 6.977, "c": 12.615}, "sites": [["Co", "2a", 0, 0, 0], ["Nb", "2b", 0, 0, 0.25], ["Nb", "6h", 0.4901, 0.9802, 0.25], ["Se", "4f", "1/3", "2/3", 0.1127], ["Se", "12k", 0.1678, 0.3356, 0.6205]], "relaxed_in": "r²SCAN", "starting_structure": "a calculated one from the Materials Project"}, "ground_state": {"method": "r²SCAN", "program": "dft", "energy_above_hull_meV_per_atom": 0, "band_gap_eV": 0.0, "magnetic_order": "antiferromagnetic"}, "run_times": {"this_property": ["HSE06 single point with band energies, 2 runs (26 atoms, 32 k-points, spin-polarised): 2.1 min (bands at 5 k-points) and 4.5 min (bands at 7 k-points) on 32 vCPUs (AMD EPYC).", "PBEsol+U single point, 5 runs (26 atoms, 18 k-points, spin-polarised): 28 s to 2.2 min each on 4 vCPUs, summing to 7.1 min.", "PBEsol+U search for the lowest filling of the orbitals (26 atoms, 18 k-points, spin-polarised, light settings): 86 s on one H100 GPU.", "Together these used 4.0 vCPU-hours and 86 s of an H100."]}}